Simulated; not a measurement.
{"formula": "SrSmInBr6", "space_group": "P-31c", "property": "band gap", "method": {"name": "HSE06, without phonons or spin–orbit coupling", "program": "our DFT code", "known_error": "In our tests on six semiconductors with 4f electrons in the core, HSE06's gap was narrower than the measured one, mostly an edge of absorption, by 0.35 eV on average and by up to 0.6."}, "notes": ["Real 4f levels can lie within the gap, and absorb light below it.", "The gap with spin–orbit coupling isn't calculated, since our PAW files with 4f electrons in the core are only scalar-relativistic.", "Spin–orbit coupling, which is left out, may narrow this gap.", "The remaining notes are on the crystal's structure and ground state.", "Sm is calculated as trivalent, with its 4f electrons held in the core, so their moment and levels are left out. Its PAW file is pslibrary's, regenerated with an added f projector that was set by agreement with VASP.", "Sm's empty 4f level may really lie below the conduction band, and narrow the gap."], "values": {"band_gap_eV": 3.68, "gap_type": "indirect", "valence_top_at": "Γ", "conduction_bottom_at": "M", "least_direct_gap_eV": 3.9, "least_direct_gap_at": "Γ", "band_gap_with_spin_orbit_eV": null}, "structure": {"cell": {"a": 7.654, "c": 13.301}, "sites": [["Sr", "2c", "1/3", "2/3", 0.25], ["Sm", "2d", "2/3", "1/3", 0.25], ["In", "2b", 0, 0, 0], ["Br", "12i", 0.0179, 0.3731, 0.6263]], "relaxed_in": "r²SCAN+rVV10", "starting_structure": "a calculated one from the Alexandria database"}, "ground_state": {"method": "r²SCAN+rVV10", "program": "our DFT code", "energy_above_hull_meV_per_atom": 64, "band_gap_eV": 3.12, "magnetic_order_without_4f_moments": "none"}, "run_times": {"this_property": ["Our DFT code, HSE06 single point with band energies (18 atoms, 12 k-points, bands at 3 k-points): 3.8 min on 16 vCPUs (Intel Xeon)."]}}